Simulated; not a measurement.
{"formula": "MgHgSn2P4", "space_group": "I-4", "property": "point defect", "of": {"defect": "Mg vacancy"}, "method": {"name": "HSE06 supercell at one k-point, with the atoms held where r²SCAN+rVV10 left them after a search in PBEsol, and corrected for its size", "program": "VASP 6.6.1, with our DFT code for the band gap and the permittivities, and pydefect 0.10.1 for the correction"}, "notes": ["Charges from +4 to −2 were calculated, in a supercell of 48 atoms whose images lie 10.9 Å apart. There, at one mean-value k-point, away from Γ, VASP relaxed 41 defect structures with PBEsol, and then, with r²SCAN+rVV10, the best at each charge that the defect held. A relaxation stops, often at its first step in the second functional, once it is predicted to gain under 4 meV more in the first or 8 meV in the second, and that gain is counted. One that runs out of steps may have up to 50 meV left. The size correction (after Kumagai and Oba) uses a static permittivity of 13.6 to 13.9 by axis.", "At a charge of 0 or above, the vacancy's holes can bond the anions around it in many ways. So further starting structures brought those anions together, or moved one towards the empty site. The most promising new structures, if any, were also relaxed in r²SCAN+rVV10, and count where it finds them clearly lower. A still lower one isn't ruled out.", "The remaining notes are on the crystal's structure and ground state.", "Without spin–orbit coupling, a narrow gap in r²SCAN+rVV10 of a compound of Sb, Te, Hg or Tl can be too wide as well as too narrow."], "caution": "Some of these results are doubtful; see the notes after them.", "structure": {"cell": {"a": 5.889, "c": 11.505}, "sites": [["Mg", "2a", 0, 0, 0], ["Hg", "2c", 0, 0.5, 0.25], ["Sn", "2b", 0, 0, 0.5], ["Sn", "2d", 0, 0.5, 0.75], ["P", "8g", 0.2457, 0.2527, 0.6237]], "relaxed_in": "r²SCAN+rVV10", "starting_structure": "a calculated one from the Open Quantum Materials Database"}, "values": {"host_band_gap_eV": 1.35, "stable_charges": [2, 1, -2], "further_charges_may_be_stable": true, "transition_levels": [{"charges": "+2/+1", "above_valence_band_eV": 0.58, "below_conduction_band_eV": 0.77}, {"charges": "+1/-2", "above_valence_band_eV": 0.74, "below_conduction_band_eV": 0.61}]}, "ground_state": {"method": "r²SCAN+rVV10", "program": "our DFT code", "energy_above_hull_meV_per_atom": 43, "magnetic_order": "none"}, "notes_on_the_results": {"notes": ["VASP then ran HSE06 on six of the defect's structures and on the perfect cell, with the atoms held. Those are the states that were stable in r²SCAN or might become so, and the hybrid hasn't tested any other charge. The valence-band top is the perfect cell's highest level, moved by r²SCAN's step from its k-point to the true top, and the gap of 1.3 eV is HSE06's by our DFT code. These values leave out spin–orbit coupling, which narrows the ground state's gap by 0.02 eV.", "As the Fermi level rises through the gap, the defect's charge goes from +2 to +1, then −2. (+2/+1) lies 0.58 eV above the valence-band top and 0.77 eV below the conduction-band bottom. (+1/−2) lies 0.74 eV above the valence-band top and 0.61 eV below the conduction-band bottom. It takes more than one electron at once (negative U), and there the charge 0 lies 0.01 eV higher and −1 lies 0.61 eV higher by a hydrogen-like estimate.", "Counting from the valence-band top, the study from r²SCAN+rVV10's energies, in the same gap, has (+2/+1) at 0.49 eV; (+1/−2) at 0.68 eV.", "At a charge of −2, its 4 nearest P (at first 2.53 Å away) move about 0.3 Å inwards. At a charge of +1, with one unpaired electron and 48% of the atoms' spin on two Sn, one P atom nearby moves 2.6 Å, into the empty site, and then has 3 P at 2.27 to 2.31 Å. At a charge of +2, one P atom nearby moves 2.6 Å, into the empty site, and then has 3 P at 2.26 to 2.29 Å.", "At a charge of +1 and +2 it has in effect become P on Mg's site beside a vacancy of P. No barrier to that change was calculated, so a plain vacancy may persist, with other levels. Only the nearest neighbours are listed, so longer bonds may be left out."], "on_the_method": {"known_error": "This sort of defect wasn't checked systematically, but donors' levels deeper than 0.1 eV were 0.3 eV from measured ones on average, and anion vacancies' 0.5 eV."}}, "run_times": {"this_property": ["Our DFT code, r²SCAN single point, 2 runs (8 atoms): 6 s (4×4×4 k-mesh) and 10 s (200 k-points) on 4 vCPUs (AMD EPYC).", "Our DFT code, r²SCAN single point with band energies, 2 runs (8 atoms, 4×4×4 k-mesh): 6 s (bands at 18 k-points) and 11 s (bands at 62 k-points) on 4 vCPUs (AMD EPYC).", "Our DFT code, HSE06 single point with band energies (8 atoms, 75 k-points, bands at 2 k-points): 27 s on 16 vCPUs (AMD EPYC 9R45).", "Our DFT code, r²SCAN single point with band energies (8 atoms, 5×5×5 k-mesh, bands at 4 k-points): 28 s on 4 vCPUs (AMD EPYC 7R43).", "Our DFT code, r²SCAN DFPT Γ-point phonons, permittivity and Born charges with their ground state (8 atoms, 128 k-points, 9×9×9 k-mesh for the density and further k-points of its own for the field's response): 85 s on 16 vCPUs (Intel Xeon).", "pydefect, finite-size charge corrections, 49 runs: 2 to 3 s each on 4 vCPUs (AMD EPYC), summing to 1.8 min.", "Its runs, timed or not, include those on the perfect crystal, and the semilocal search for the defect's structures."]}}